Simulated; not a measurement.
{"formula": "Ca2Fe2Ge2C", "space_group": "C2/m", "property": "magnetic moments under pressure", "method": {"name": "r²SCAN, from cells of slightly less and more volume with the shape and atoms relaxed, at 0 K", "program": "dft", "known_error": "In our tests of r²SCAN on three strongly magnetic metals, the net moment's fall with pressure was within 12% of the measured one in two of them, but three times too small in YFe₂, and in 29 crystals whose d ln m/d ln V was 1 or more, another meta-GGA found no magnetic order in half, and typically differed by a factor of two in the rest."}, "notes": ["The remaining notes are on the crystal's structure and ground state.", "r²SCAN puts the magnetic metals Cr, Fe and Co too low in energy beside many of their compounds, so one that has been made can seem unstable, most of all where that element is among its competing phases.", "r²SCAN can give a metal moments that are too large, or that the real one lacks, and can choose the wrong order."], "values": {"log_moment_slope_with_log_volume": 1.46, "hydrostatic_bulk_modulus_GPa": 74.2}, "structure": {"cell": {"a": 10.911, "b": 4.056, "c": 7.076, "beta": 129.92}, "sites": [["Ca", "4i", 0.4361, 0, 0.7075], ["Fe", "4i", 0.1942, 0, 0.0863], ["Ge", "4i", 0.1562, 0, 0.7098], ["C", "2a", 0, 0, 0]], "relaxed_in": "r²SCAN", "starting_structure": "a calculated one, made by putting other elements into a structure from the Materials Project or the Crystallography Open Database and relaxing it with the learned potential PET-OMat"}, "ground_state": {"method": "r²SCAN", "program": "dft", "energy_above_hull_meV_per_atom": 103, "magnetic_order": "antiferromagnetic"}, "notes_on_the_results": {"notes": ["With 2% less and more volume (steps of 0.02 in ln V), and the shape and atoms relaxed, in the same magnetic order, the pressure changes by +1.55 and −1.42 GPa, which is a bulk modulus of 74.2 GPa. Each 1% of volume changes a by 0.35%, b by 0.30% and c by 0.36%, and the angles too.", "The integral of the spin density's size, which is 0.76 μB per atom, changes by −3.03% when squeezed and by +2.81% when stretched, so d ln m/d ln V is 1.46."]}, "run_times": {"this_property": ["r²SCAN relaxation in a fixed cell, 9 runs (7 atoms, 720 k-points, spin-polarised): from 29 s (3 steps) to 64 s (4 steps) on 16 vCPUs (AMD EPYC), summing to 6.8 min."]}}